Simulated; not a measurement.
{"formula": "Na5Hf2F13", "space_group": "C2/m", "property": "point defect", "of": {"defect": "interstitial H"}, "method": {"name": "DD-RSH-CAM supercell at one k-point, with the atoms held where r²SCAN left them after a search in PBEsol, and corrected for its size", "program": "VASP 6.6.1, with our DFT code for the band gap and the permittivities, and pydefect 0.10.1 for the correction", "known_error": "Hydrogen's levels were 0.13 eV from measured ones on average in eight semiconductors, though in wide gaps it came out deep where a shallow state is also seen."}, "notes": ["Charges from +1 to −1 were calculated, in a supercell of 60 atoms whose images lie 9.9 Å apart. There, at one mean-value k-point, away from Γ, VASP relaxed eleven defect structures with PBEsol, and then, with r²SCAN, the best at each charge that the defect held. A relaxation stops, often at its first step in the second functional, once it is predicted to gain under 4 meV more in the first or 8 meV in the second, and that gain is counted. One that runs out of steps may have up to 50 meV left. The size correction (after Kumagai and Oba) uses a static permittivity of 5.8 to 6.8 by axis.", "VASP then ran DD-RSH-CAM on three of the defect's structures and on the perfect cell, with the atoms held. Those are the states that were stable in r²SCAN or might become so, and the hybrid hasn't tested any other charge. The valence-band top is the perfect cell's highest level, moved by r²SCAN's step from its k-point to the true top, and the gap of 13.5 eV is DD-RSH-CAM's by our DFT code. These values leave out spin–orbit coupling, which hardly changes the ground state's gap. DD-RSH-CAM's share of exact exchange falls from 100% at short range to 50% at long range, which is the inverse of the crystal's electronic permittivity, and is half way between at 0.3 Å. Where a band edge is made of d levels whose shell isn't full, DD-RSH-CAM's gap can be far too wide: by 1 to 3 eV in the monoxides from MnO to NiO (Liu et al., 2020, J. Phys.: Condens. Matter 32, 015502). In our tests it is 0.7 eV too wide in TiO₂, whose shell is empty, and in LiCoO₂, whose cobalt has no moment, it is 6.5 eV where HSE06 gives 4.2.", "Only its likeliest places were calculated, so a lower one may have been missed. Only the nearest neighbours are listed, so longer bonds may be left out.", "The remaining notes are on the crystal's structure and ground state.", "The gap of a halide in r²SCAN is typically 25 to 35% too narrow, by our tests."], "caution": "Some of these results are doubtful; see the notes after them.", "values": {"host_band_gap_eV": 13.54, "stable_charges": [1, -1], "transition_levels": [{"charges": "+1/-1", "above_valence_band_eV": 9.37, "below_conduction_band_eV": 4.18}]}, "structure": {"cell": {"a": 11.526, "b": 5.476, "c": 8.376, "beta": 97.25}, "sites": [["Na", "2a", 0, 0, 0], ["Na", "4i", 0.164, 0, 0.4278], ["Na", "4i", 0.2777, 0, 0.8456], ["Hf", "4i", 0.4268, 0, 0.2558], ["F", "2d", 0, 0.5, 0.5], ["F", "8j", 0.0619, 0.2618, 0.2498], ["F", "8j", 0.1337, 0.2741, 0.9303], ["F", "8j", 0.1814, 0.2624, 0.6429]], "relaxed_in": "r²SCAN", "starting_structure": "a measured one from the Crystallography Open Database"}, "ground_state": {"method": "r²SCAN", "program": "our DFT code", "energy_above_hull_meV_per_atom": 0, "magnetic_order": "none"}, "notes_on_the_results": {"notes": ["As the Fermi level rises through the gap, the defect's charge goes from +1 to −1. (+1/−1) lies 9.37 eV above the valence-band top and 4.18 eV below the conduction-band bottom. It takes more than one electron at once (negative U), and there the charge 0 lies 1.00 eV higher.", "Counting from the valence-band top, the study from r²SCAN's energies, in HSE06's gap of 9.0 eV, has (+1/−1) at 5.89 eV. That puts (+1/−1) 3.13 eV below HSE06's conduction-band bottom.", "At a charge of +1, it has 2 F at 1.12 to 1.16 Å. At a charge of −1, it has 2 Hf at 2.16 to 2.22 Å, 8 F at 2.34 to 2.52 Å and 2 Na at 2.62 Å.", "At a charge of +1, DD-RSH-CAM leaves a force of 1.1 eV/Å, net of any in the perfect cell, on an atom, so that state might gain up to some tenths of an eV by relaxing."]}, "run_times": {"this_property": ["Our DFT code, r²SCAN DFPT permittivity and Born charges with their ground state (20 atoms, 36 k-points, further k-points of its own for the field's response): 16 s on 16 vCPUs (AMD EPYC).", "Our DFT code, RPA@r²SCAN dielectric matrix at one q-point with its ground state (20 atoms, 3 k-points, 1,094 empty bands, 150 eV screening cutoff): 17 s on 16 vCPUs (Intel Xeon).", "Our DFT code, DD-RSH-CAM single point (20 atoms, 30 k-points): 88 s on 16 vCPUs (Intel Xeon).", "Our DFT code, DD-RSH-CAM's screened stand-in single point with band energies (20 atoms, 30 k-points, bands at 2 k-points): 1.8 min on 16 vCPUs (Intel Xeon).", "Our DFT code, r²SCAN single point (20 atoms, 36 k-points): 10 s on 4 vCPUs (Intel Xeon).", "Our DFT code, HSE06 single point with band energies (20 atoms, 30 k-points, bands at 2 k-points): 86 s on 16 vCPUs (Intel Xeon).", "Our DFT code, r²SCAN single point with band energies (20 atoms, 72 k-points, bands at 4 k-points): 13 s on 4 vCPUs (Intel Xeon).", "Our DFT code, r²SCAN DFPT Γ-point phonons, permittivity and Born charges with their ground state (20 atoms, 36 k-points, further k-points of its own for the field's response): 45 s on 16 vCPUs (Intel Xeon).", "pydefect, finite-size charge corrections, 13 runs: 1 to 2 s each on 4 vCPUs (AMD EPYC), summing to 20 s.", "Its runs, timed or not, include those on the perfect crystal, and the semilocal search for the defect's structures."]}}